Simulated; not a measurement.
{"material": "amorphous SiO₂/largely crystalline HfO₂ with an oxide layer of 50% Al and 50% Ge", "family": "dipole layers between amorphous silica and largely crystalline hafnia", "design": {"dopant": "Ge", "codopant": "Al", "share": 50}, "added_cations_1e14_per_cm2": {"Al": 3.63, "Ge": 3.63}, "method": "Learned potentials made this structure. NEP89 quenched the two films, and PET-MAD relaxed them, and then, with every mass set to 25 u, melted the middle of the stack at 5000 K, held it at 3200 K for 4.5 ps, cooled it to 1400 K in 9 ps and then to 100 K, and relaxed it. r²SCAN at 500 eV (PAW, Γ point, dipole correction) then relaxed it for up to 12 steps, towards 0.12 eV/Å. Atoms tagged 0 stayed where the potentials put them, and those tagged 2 moved as one body. The undoped stacks' and crystalline oxides' values were calculated beforehand in the DFT code, with the same PAW files. A threshold shift is the vacuum step of a blank, which is the same stack with a layer of HfO₂, less this stack's.", "check_against_measurements": "This method missed its check: for six elements, differences between mean shifts were 0.32 V off, where 0.25 was allowed and predicting no change gives 0.44. That supports a large change's direction, and not its size. The other quantities are unchecked. Measured with Al alone, in other stacks: +40 mV for each 10¹⁴/cm² (Suarez-Segovia et al., IEEE Electron Device Letters), and +0.12 V for 0.56 nm of its oxide (Zheng et al., IEEE Transactions on Electron Devices, 2022). No measured shift was compared for Ge.", "limits": "There is no silicon channel, gate metal or fixed charge, and the layer was put at the interface by hand. The potentials have no explicit long-range electrostatics. PET-MAD's energies favour large dipoles more than r²SCAN's do, so it probably exaggerates differences between layers. The slab's free faces can set its gap. The melt's height is fixed by an assumed volume for each oxide, which the added thickness mostly repeats.", "note": "This is one small glass. Its step scatters from glass to glass by 0.6 to 1.2 V, depending on the layer, so only the mean of many is a prediction. A state's shares are as the DFT code divides it among the atoms, and another division would give other shares.", "zero_of_the_shifts": "The blank only adds HfO₂ to HfO₂, which should shift nothing, yet its vacuum step lies 0.26 ± 0.05 V from that of the stack with no layer, for an unknown cause. So the zero of these shifts is unsure by about that much, and those from the blank were mostly more negative than the measured ones.", "threshold_shift_of_all_cells_V": {"mean": 0.237, "standard_error": 0.084, "cells": 124, "mean_from_the_stack_with_no_layer": 0.502}, "r2SCAN": {"vacuum_step_hafnia_less_silica_eV": -1.344, "slab_gap_eV": 4.49, "highest_filled_state_shares": {"O": 0.95, "Si": 0.0, "Hf": 0.04, "Al": 0.0, "Ge": 0.0}, "lowest_empty_state_shares": {"O": 0.44, "Si": 0.01, "Hf": 0.53, "Al": 0.01, "Ge": 0.02}, "threshold_shift_V": -0.264, "largest_force_left_eV_per_angstrom": 0.085, "dopants": {"Al": {"effective_coordination_number": 3.77, "oxygen_bond_angstrom": 1.766, "share_of_its_oxygens_on_Si": 0.47, "share_of_its_oxygens_on_Hf": 0.47}, "Ge": {"effective_coordination_number": 4.4, "oxygen_bond_angstrom": 1.784, "share_of_its_oxygens_on_Si": 0.47, "share_of_its_oxygens_on_Hf": 0.41}}, "Si_O_Si_bridges": 38, "oxygens_on_one_Si": 20, "O_O_bonds": 0}, "structure_from_the_learned_potentials": {"cell_angstrom": [10.5, 10.5, 29.0], "elements": "O O O Si O Si O Si O O O Si Si O Si O Si O O Si O O O Si Si O O O Si Si O Si O Si O Si O Si O Si O O Si O Si O O O O Si O O O O O O O O O O Si O Si O Si O O O O O Si O Hf Hf O Hf O O O O O O Hf O Hf Hf O Hf O Hf O O O O O Hf Hf Hf O O Hf O Hf O O O O Hf Hf O O O Hf O O O Hf O O Hf O O O Hf O O O O O O Hf O Hf O O O Hf O O Hf O O Hf O O O O O Al O O O O Al O O Ge Ge O O O O Al Ge Al Ge", "tags": "1110100110100011111010010000001110010101011001001011010100111100100011102221121221221211112211121112121211212121221211222122212121112122121212211111111111111111111111", "positions_angstrom": [[2.506, 5.904, 10.08], [3.76, 4.714, 12.178], [4.689, 0.296, 9.994], [3.048, 6.274, 8.603], [8.007, 6.022, 11.991], [3.704, 4.766, 6.138], [3.866, 1.414, 7.648], [3.493, 10.327, 10.973], [10.238, 4.436, 16.721], [5.513, 8.206, 5.523], [6.347, 3.89, 12.076], [8.765, 9.824, 6.456], [5.03, 0.634, 8.465], [2.208, 0.648, 5.699], [9.996, 5.856, 15.94], [3.059, 1.033, 11.997], [5.526, 6.804, 9.18], [1.585, 8.263, 13.287], [8.567, 1.749, 10.036], [8.962, 6.721, 6.647], [4.988, 5.34, 9.86], [8.94, 5.704, 7.927], [10.147, 10.12, 5.611], [5.684, 6.999, 14.437], [7.987, 1.631, 8.442], [7.657, 6.452, 5.676], [0.04, 3.918, 9.084], [5.44, 9.821, 7.574], [5.764, 9.775, 5.966], [8.961, 4.293, 8.723], [6.288, 7.642, 13.054], [7.235, 7.441, 11.769], [1.158, 1.572, 8.929], [3.611, 1.467, 6.048], [2.461, 5.691, 5.535], [7.691, 4.508, 11.594], [8.666, 0.412, 7.646], [8.591, 1.526, 16.159], [1.766, 6.825, 7.782], [1.027, 10.469, 9.174], [6.324, 6.992, 7.72], [8.036, 4.395, 10.029], [3.546, 4.773, 10.621], [6.371, 1.542, 8.515], [6.106, 6.777, 6.115], [3.8, 10.18, 14.159], [8.414, 3.063, 7.793], [5.112, 5.533, 5.712], [2.267, 9.933, 10.039], [1.471, 6.856, 6.173], [6.438, 7.45, 10.341], [10.237, 9.976, 9.989], [4.819, 0.511, 5.371], [5.607, 5.397, 14.383], [8.879, 8.308, 7.052], [8.868, 3.465, 12.352], [3.632, 4.993, 7.758], [3.628, 3.132, 5.725], [4.117, 7.543, 14.437], [0.443, 2.538, 11.201], [0.803, 8.134, 14.759], [8.322, 8.594, 11.72], [1.202, 9.896, 6.118], [1.726, 8.403, 5.638], [9.416, 2.087, 11.413], [1.096, 9.805, 7.722], [4.09, 7.516, 8.801], [7.354, 10.024, 5.639], [8.26, 2.68, 15.064], [2.692, 3.44, 10.055], [1.159, 2.946, 9.788], [10.402, 6.494, 5.905], [4.114, 9.387, 23.195], [9.371, 9.382, 23.207], [5.261, 0.634, 23.629], [2.974, 9.372, 19.465], [4.121, 4.157, 19.818], [0.335, 2.382, 21.81], [9.298, 9.583, 17.719], [5.587, 5.886, 21.81], [5.257, 4.137, 23.624], [1.214, 5.965, 18.282], [4.11, 5.884, 23.194], [8.117, 2.383, 21.624], [5.84, 0.78, 18.055], [1.452, 0.634, 22.092], [7.002, 4.029, 19.881], [8.294, 8.729, 16.104], [2.393, 1.514, 15.084], [8.206, 5.998, 19.521], [0.338, 9.384, 21.812], [8.112, 5.886, 21.623], [1.74, 0.659, 19.968], [9.48, 4.488, 19.328], [1.942, 3.338, 17.425], [1.447, 7.633, 22.088], [5.515, 4.356, 18.47], [3.005, 2.288, 19.191], [6.893, 7.694, 19.962], [2.821, 0.639, 23.568], [0.342, 0.41, 18.253], [0.014, 7.629, 23.622], [2.94, 5.895, 19.512], [5.257, 7.635, 23.625], [1.715, 7.578, 20.06], [7.035, 0.717, 19.896], [8.075, 0.635, 23.585], [5.494, 7.624, 18.245], [4.112, 2.384, 23.197], [4.284, 0.551, 19.388], [2.86, 5.881, 21.605], [0.811, 6.581, 15.293], [1.448, 4.132, 22.09], [2.866, 9.395, 21.607], [4.851, 2.588, 17.944], [5.592, 9.387, 21.815], [8.613, 2.37, 19.573], [7.81, 1.916, 17.628], [2.818, 4.136, 23.563], [9.369, 2.38, 23.207], [0.332, 5.881, 21.807], [9.51, 0.487, 19.819], [8.072, 7.635, 23.58], [6.702, 4.135, 22.106], [0.014, 4.131, 23.624], [5.079, 0.462, 16.336], [2.865, 2.382, 21.606], [10.449, 2.431, 18.732], [2.818, 7.636, 23.557], [2.316, 0.882, 17.618], [8.204, 9.412, 19.489], [9.449, 7.615, 19.561], [9.366, 5.88, 23.206], [6.764, 9.298, 17.966], [8.071, 4.134, 23.58], [8.121, 9.392, 21.624], [3.238, 10.25, 16.239], [0.018, 0.632, 23.627], [6.824, 5.95, 18.07], [6.707, 0.636, 22.109], [4.291, 5.901, 17.924], [5.591, 2.385, 21.816], [6.702, 7.636, 22.107], [1.675, 4.061, 19.887], [6.509, 7.666, 15.707], [10.249, 1.437, 16.401], [9.07, 5.357, 14.644], [7.972, 0.142, 15.665], [5.059, 4.186, 13.223], [3.961, 8.914, 17.651], [3.925, 8.973, 11.774], [1.258, 9.086, 18.304], [4.618, 2.628, 13.872], [1.182, 2.566, 15.902], [9.291, 0.793, 12.338], [9.302, 6.951, 16.936], [9.386, 3.694, 14.216], [0.556, 4.177, 18.364], [4.209, 7.65, 19.792], [9.738, 8.586, 14.73], [0.518, 3.228, 14.38], [1.717, 9.079, 15.674], [0.486, 7.546, 18.698], [3.466, 1.408, 13.672], [9.353, 9.847, 11.413], [3.308, 8.638, 13.367]]}, "structure_after_r2SCAN": {"cell_angstrom": [10.5, 10.5, 29.0], "elements": "O O O Si O Si O Si O O O Si Si O Si O Si O O Si O O O Si Si O O O Si Si O Si O Si O Si O Si O Si O O Si O Si O O O O Si O O O O O O O O O O Si O Si O Si O O O O O Si O Hf Hf O Hf O O O O O O Hf O Hf Hf O Hf O Hf O O O O O Hf Hf Hf O O Hf O Hf O O O O Hf Hf O O O Hf O O O Hf O O Hf O O O Hf O O O O O O Hf O Hf O O O Hf O O Hf O O Hf O O O O O Al O O O O Al O O Ge Ge O O O O Al Ge Al Ge", "tags": "1110100110100011111010010000001110010101011001001011010100111100100011102221121221221211112211121112121211212121221211222122212121112122121212211111111111111111111111", "positions_angstrom": [[2.517, 5.887, 10.079], [3.724, 4.593, 12.139], [4.702, 0.244, 9.985], [3.048, 6.274, 8.603], [7.936, 5.903, 12.002], [3.704, 4.766, 6.138], [3.866, 1.414, 7.648], [3.49, 10.212, 10.906], [10.125, 4.142, 16.565], [5.513, 8.206, 5.523], [6.294, 3.729, 11.992], [8.765, 9.824, 6.456], [5.03, 0.634, 8.465], [2.208, 0.648, 5.699], [9.947, 5.59, 15.819], [3.012, 0.892, 11.934], [5.519, 6.781, 9.17], [1.499, 8.003, 13.106], [8.56, 1.713, 10.023], [8.962, 6.721, 6.647], [4.983, 5.316, 9.848], [8.94, 5.704, 7.927], [10.147, 10.12, 5.611], [5.587, 6.805, 14.334], [7.987, 1.631, 8.442], [7.657, 6.452, 5.676], [0.04, 3.918, 9.084], [5.44, 9.821, 7.574], [5.764, 9.775, 5.966], [8.961, 4.293, 8.723], [6.255, 7.54, 13.03], [7.226, 7.346, 11.758], [1.125, 1.542, 8.93], [3.611, 1.467, 6.048], [2.461, 5.691, 5.535], [7.634, 4.399, 11.561], [8.666, 0.412, 7.646], [8.443, 1.224, 15.99], [1.766, 6.825, 7.782], [1.009, 10.44, 9.173], [6.324, 6.992, 7.72], [8.012, 4.365, 10.006], [3.538, 4.723, 10.583], [6.371, 1.542, 8.515], [6.106, 6.777, 6.115], [3.672, 9.949, 14.031], [8.414, 3.063, 7.793], [5.112, 5.533, 5.712], [2.27, 9.86, 9.962], [1.471, 6.856, 6.173], [6.443, 7.41, 10.329], [10.235, 9.934, 10.002], [4.819, 0.511, 5.371], [5.556, 5.209, 14.28], [8.879, 8.308, 7.052], [8.803, 3.345, 12.304], [3.632, 4.993, 7.758], [3.628, 3.132, 5.725], [4.019, 7.331, 14.287], [0.428, 2.497, 11.189], [0.705, 7.832, 14.569], [8.338, 8.479, 11.724], [1.202, 9.896, 6.118], [1.726, 8.403, 5.638], [9.414, 2.0, 11.388], [1.096, 9.805, 7.722], [4.09, 7.516, 8.801], [7.354, 10.024, 5.639], [8.114, 2.427, 14.943], [2.673, 3.41, 9.999], [1.137, 2.92, 9.777], [10.402, 6.494, 5.905], [3.922, 9.042, 23.025], [9.179, 9.037, 23.037], [5.069, 0.288, 23.459], [2.77, 9.026, 19.294], [3.943, 3.838, 19.639], [0.143, 2.037, 21.64], [9.118, 9.292, 17.551], [5.394, 5.54, 21.64], [5.065, 3.791, 23.454], [1.058, 5.618, 18.121], [3.918, 5.538, 23.024], [7.925, 2.037, 21.454], [5.658, 0.435, 17.929], [1.26, 0.288, 21.922], [6.815, 3.697, 19.711], [8.189, 8.456, 15.941], [2.294, 1.283, 14.974], [8.018, 5.662, 19.37], [0.146, 9.038, 21.642], [7.92, 5.54, 21.453], [1.55, 0.318, 19.802], [9.295, 4.159, 19.15], [1.787, 3.001, 17.302], [1.255, 7.287, 21.918], [5.337, 4.022, 18.292], [2.844, 1.956, 19.05], [6.7, 7.352, 19.792], [2.629, 0.293, 23.398], [0.172, 0.086, 18.096], [-0.178, 7.283, 23.452], [2.767, 5.581, 19.338], [5.064, 7.289, 23.456], [1.501, 7.241, 19.877], [6.856, 0.386, 19.738], [7.883, 0.289, 23.416], [5.333, 7.297, 18.068], [3.919, 2.038, 23.027], [4.095, 0.205, 19.251], [2.668, 5.535, 21.436], [0.744, 6.276, 15.097], [1.256, 3.786, 21.92], [2.674, 9.049, 21.437], [4.676, 2.243, 17.815], [5.4, 9.041, 21.645], [8.428, 2.036, 19.408], [7.651, 1.559, 17.454], [2.625, 3.79, 23.393], [9.177, 2.034, 23.037], [0.14, 5.536, 21.637], [9.331, 0.156, 19.661], [7.88, 7.289, 23.41], [6.51, 3.789, 21.936], [-0.178, 3.785, 23.455], [4.938, 0.152, 16.184], [2.672, 2.036, 21.436], [10.262, 2.1, 18.57], [2.626, 7.29, 23.388], [2.148, 0.545, 17.475], [8.036, 9.078, 19.339], [9.257, 7.285, 19.402], [9.174, 5.535, 23.036], [6.607, 8.982, 17.821], [7.879, 3.788, 23.41], [7.929, 9.046, 21.454], [3.095, 9.953, 16.094], [-0.174, 0.286, 23.457], [6.674, 5.617, 17.891], [6.514, 0.29, 21.94], [4.126, 5.579, 17.754], [5.399, 2.039, 21.646], [6.509, 7.29, 21.937], [1.49, 3.721, 19.743], [6.363, 7.409, 15.658], [10.099, 1.133, 16.231], [8.938, 5.129, 14.58], [7.862, -0.163, 15.439], [5.008, 3.986, 13.146], [3.808, 8.608, 17.495], [3.891, 8.817, 11.654], [1.065, 8.743, 18.124], [4.563, 2.432, 13.813], [1.035, 2.277, 15.77], [9.296, 0.705, 12.317], [9.343, 6.719, 16.847], [9.262, 3.468, 14.157], [0.392, 3.836, 18.228], [4.016, 7.314, 19.615], [9.629, 8.257, 14.559], [0.386, 2.963, 14.26], [1.58, 8.793, 15.5], [0.261, 7.195, 18.461], [3.411, 1.209, 13.612], [9.353, 9.746, 11.418], [3.213, 8.421, 13.205]]}, "run_times": ["melt and quench of 2 cells with the learned potential PET-MAD, 64 runs (166 atoms): 2,075 to 5,449 s each on 4 vCPUs (AMD EPYC, Intel Xeon).", "r²SCAN relaxation, 128 runs (166 atoms): 101 to 726 s each on 16 vCPUs (AMD EPYC, Intel Xeon).", "HSE06 single point, 4 runs (166 atoms): 355 to 490 s each on 16 vCPUs (AMD EPYC)."]}